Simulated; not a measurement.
{"property": "adsorption energy", "adsorbate": "Hf(NEtMe)4", "adsorbate_name": "tetrakis(ethylmethylamido)hafnium", "adsorbate_formula": "C12H32HfN4", "surface": "a free monolayer of h-BN", "series": ["Adsorption of compounds of Hf on a free monolayer of h-BN, changing the ligands", "Adsorption of Hf(NEtMe)4 on layered materials, changing the material"], "definition": "The energy of the slab with one adsorbate, less those of the relaxed clean slab and the free adsorbate, so that a negative one means binding. It has no zero-point, thermal or spin–orbit term.", "method": "Plane-wave PAW DFT, with a dipole correction and Gaussian smearing of 0.01 eV, extrapolated to none. r²SCAN+rVV10 relaxed the slabs at a cutoff of 570 eV with the Γ point. rev-vdW-DF2, RPBE-D3, HSE06-D3 and ωB97M-V are self-consistent single points on those structures, at 510 eV (570 for ωB97M-V). D3 is the dftd3 library's, with zero damping for RPBE and Becke–Johnson damping for HSE06. The free adsorbate is in a box, at Γ, relaxed from a conformer that the learned potential OrbMol chose. The DFT code's cutoffs are the middle of a smooth edge, and its single points have its search for lower electronic states. The slab's runs have no spin, and that with the adsorbate was tested for a magnetic state.", "slab": "The sheet has the bulk crystal's lattice, and one atom is held so that it can't drift. Its cell has 25 B and 25 N, and one adsorbate on one side, which is 0.74 per nm².", "search": "The learned potential PET-MAD with D3 and another learned potential proposed poses from 240 starts and 48 further moves. DFT took a few steps in 10 trials, and went on to relax 4. The search was for the whole molecule, and didn't look for its reactions, whose products may lie much lower. Starts were put in contact, so a barrier may lie between the gas and a structure here.", "known_errors": "Against 9 measured energies of hydrocarbons, N₂ and CO on graphite or graphene, r²SCAN+rVV10 passed our check. It missed them by 0.01 eV on average (3% of their mean), and changes between like cases by 0.02 eV (7%). The other methods' errors in the energies were 6% in rev-vdW-DF2 and 6% in RPBE-D3. None of those adsorbates had Hf, so this case counts as unchecked. In 76 adsorptions of molecules on silicon and, less often, its oxide and nitride, mostly weak ones, the mean differences from our values corrected to CCSD(T) were 8% (0.05 eV) for r²SCAN+rVV10, 10% for rev-vdW-DF2, 12% for ωB97M-V, 15% for RPBE-D3 and 17% for HSE06-D3. In 70 random cases, two searches that were at least as thorough as this one differed by over 0.05 eV in five (by up to 1.2 eV, or about 50%), and in a sixth only one of them found a minimum with the molecule whole. So a lower structure is missed in a few per cent or more. In 25 cases, 1.3 to 2 times the area moved the energy by 0.02 eV on average (1%), and 0.19 at most. In 27 cases on nine crystalline faces, a slab half as thick again moved it by 0.01 eV on average (1%) and 0.08 at most, but on rutile TiO₂(110) the thickness moved it by up to 0.3 eV (12%).", "adsorption_energy_eV": {"r²SCAN+rVV10": -0.74, "rev-vdW-DF2": -0.7, "RPBE-D3": -0.71, "HSE06-D3": -0.81, "ωB97M-V": -0.88}, "agreement": "The 5 functionals agree on the sign. They span 0.18 eV, or 24% of r²SCAN+rVV10's value.", "log10_of_the_desorption_rate_per_s": {"about": "Only an estimate, which takes the binding energy for the barrier. Its prefactor of 1e16 per second is assumed, and could be off by two or three powers of ten. Each 0.1 eV of error in the energy is about another, and r²SCAN+rVV10 mostly binds too strongly, so the true rate is probably higher, and may lie outside the range. A reaction may come first.", "150 °C": {"r²SCAN+rVV10": 7, "range_over_the_functionals": [6, 8]}, "300 °C": {"r²SCAN+rVV10": 9, "range_over_the_functionals": [8, 10]}}, "in_r²SCAN+rVV10": {"geometry": {"about": "A bond here is a distance within 0.4 Å of the sum of two covalent radii, or 0.3 Å with H.", "binding": "No atom of it is within bonding distance of the surface, and it has no ordinary hydrogen bond.", "pair_that_comes_nearest_to_a_bond_ang": {"adsorbate H to surface B": 2.48}, "height_of_its_lowest_C_over_the_outermost_B_and_N_ang": 3.27, "its_most_changed_bonds_free_and_adsorbed_ang": {"Hf–N": [[2.038, 2.057], [2.047, 2.033], [2.032, 2.03], [2.05, 2.051]]}, "largest_move_in_the_slab_but_for_H_ang": {"N": 0.09}, "shortest_distance_to_its_periodic_images_ang": 4.63}, "parts_of_the_energy_eV": {"straining_the_slab": 0.01, "straining_the_adsorbate": 0.06, "between_its_periodic_images_without_the_slab": -0.02, "joining_the_two_in_those_shapes": -0.79}, "rVV10's_term_within_the_whole_eV": -0.58, "bader_charges_e": {"net_on_the_adsorbate's_atoms": 0.0}, "dipole_of_the_free_adsorbate_debye": 0.35, "shift_of_the_vacuum_level_on_adsorption_eV": -0.03, "structure": {"about": "In Å, from the slab's nearest atom, with z along the outward normal.", "cell_ang": [[12.503, 0.0, 0.0], [-6.251, 10.828, 0.0], [0.0, 0.0, 24.0]], "adsorbate": ["Hf -2.80 -0.84 4.87", "C -6.35 -2.27 3.30", "C -5.42 -2.28 4.51", "N -4.00 -2.37 4.20", "C -3.65 -3.60 3.53", "H -6.08 -1.44 2.63", "H -6.30 -3.20 2.73", "H -7.39 -2.13 3.61", "H -5.72 -3.12 5.17", "H -5.60 -1.37 5.09", "H -2.58 -3.64 3.32", "H -3.91 -4.48 4.14", "H -4.17 -3.72 2.57", "C -5.42 2.22 6.07", "C -3.98 2.01 5.60", "N -3.82 0.90 4.67", "C -4.44 1.13 3.38", "H -5.80 1.32 6.55", "H -6.08 2.47 5.24", "H -5.47 3.04 6.78", "H -3.62 2.94 5.13", "H -3.35 1.82 6.47", "H -5.54 1.16 3.41", "H -4.17 0.33 2.68", "H -4.09 2.08 2.93", "C -4.29 -2.05 7.71", "C -2.91 -1.50 8.01", "N -2.25 -0.94 6.85", "C -0.96 -0.39 7.23", "H -4.24 -2.86 6.98", "H -4.94 -1.26 7.31", "H -4.76 -2.43 8.62", "H -2.99 -0.73 8.79", "H -2.29 -2.30 8.45", "H -0.43 0.01 6.37", "H -0.32 -1.16 7.69", "H -1.07 0.42 7.97", "C -0.80 1.70 3.37", "C -0.13 0.34 3.45", "N -1.02 -0.70 3.90", "C -0.33 -1.98 4.00", "H -0.10 2.45 2.99", "H -1.15 2.03 4.35", "H -1.67 1.67 2.70", "H 0.74 0.41 4.12", "H 0.29 0.08 2.46", "H 0.60 -1.90 4.59", "H -0.07 -2.40 3.02", "H -0.96 -2.73 4.51"], "nearest_atoms_of_the_slab": ["B 0.00 0.00 0.00", "B -6.25 -2.16 -0.02", "N 1.25 -0.72 0.01", "N -6.25 -0.72 -0.02", "B -5.00 -4.33 0.01", "B -1.25 2.17 0.00", "N -5.00 -2.89 -0.01", "N -2.50 1.44 0.00", "B -5.00 0.00 -0.01", "N 0.00 1.44 -0.02", "N -3.75 -5.05 0.03", "N -3.75 -0.72 0.00", "B -3.75 2.17 0.02", "N 0.00 -2.89 0.06", "N -1.25 -0.72 0.01", "N -7.50 -2.89 -0.01", "B -3.75 -2.16 0.01", "N -5.00 1.44 0.00", "B -2.50 -4.33 0.05", "N -2.50 -2.89 0.04", "B -2.50 0.00 0.01", "B -7.50 -4.33 0.02", "B -1.25 -2.16 0.04", "B 1.25 -2.16 0.04", "B 1.25 2.17 0.01", "N -6.25 -5.05 0.02", "N -3.75 3.61 0.04", "B 2.50 0.00 0.02"]}}, "orbital_levels_from_the_vacuum_eV": {"about": "A thin slab's edges differ from a thick crystal's, and may be those of either face. An empty level within 1.2 eV of the vacuum is left out.", "r²SCAN+rVV10": {"clean_slab_over_the_whole_zone": {"highest_filled": -6.03}, "free_adsorbate": {"highest_filled": -4.68}, "clean_slab_on_the_mesh": {"highest_filled": -6.44}, "with_the_adsorbate_on_the_mesh": {"highest_filled": -4.7, "shares_of_those_on_the_adsorbate": [0.99]}}, "HSE06": {"clean_slab_over_the_whole_zone": {"highest_filled": -6.57}, "free_adsorbate": {"highest_filled": -5.32}, "clean_slab_on_the_mesh": {"highest_filled": -7.0}, "with_the_adsorbate_on_the_mesh": {"highest_filled": -5.32, "shares_of_those_on_the_adsorbate": [0.99]}}}, "runs_below": "They are those on the slab with its adsorbate, and any that ran out of memory. The references' had like inputs, and are left out with their warnings. The first steps were stopped after six on purpose, which the DFT code can call a failure.", "run_times": ["relaxations with a learned potential, and not DFT (99 atoms): 50 s on one shared H100.", "search for poses with the learned potential PET-MAD-S 1.6.0 and D3 (99 atoms): 1,861 s on 16 vCPUs (AMD EPYC).", "r²SCAN+rVV10 first steps from several poses in the DFT code, 3 runs (99 atoms): 175 to 372 s each on 8 vCPUs (AMD EPYC, Intel Xeon).", "r²SCAN+rVV10 relaxation, 4 runs (99 atoms): 24 to 120 s each on 8 vCPUs (AMD EPYC).", "r²SCAN+rVV10 single point, 2 runs (99 atoms): 126 to 143 s each on 8 vCPUs (AMD EPYC).", "rev-vdW-DF2 and RPBE single points (99 atoms): 43 s on 8 vCPUs (AMD EPYC).", "HSE06 single point (99 atoms): 171 s on 8 vCPUs (AMD EPYC).", "ωB97M-V single point (99 atoms): 1,543 s on 8 vCPUs (Intel Xeon)."]}